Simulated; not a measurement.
{"formula": "Cr2ZnN", "space_group": "R3m", "property": "plasma frequency and Fermi velocity", "method": {"name": "r²SCAN", "program": "The DFT code and BoltzTraP2 26.3.1", "known_error": "In our tests on 28 metals, its plasma frequencies missed the measured ones by 13% in the median and were mostly too high, most of all in the magnets Fe and FeSn, at 1.7 and 2.6 times the measured."}, "notes": ["BoltzTraP2 interpolated the bands from 2278 irreducible k-points. The sums over the Fermi surface are at 300 K, without spin–orbit coupling, averaged over magnetic domains. The plasma frequency is Drude's, unscreened. All electrons are taken to have one mean free path λ, which isn't calculated. Correlations that make electrons heavier are left out.", "These are the figures of the magnetic order that is given, and can change much with that order.", "The remaining notes are on the crystal's structure and ground state.", "A non-collinear magnetic order, of which none was calculated, may be lower.", "r²SCAN can give a metal moments that are too large, or that the real one lacks, and can choose the wrong order.", "r²SCAN puts the magnetic metals Cr, Fe and Co too low in energy beside many of their compounds, so this crystal's energy above the hull may be too high."], "caution": "Some of these results are doubtful; see the notes after them.", "values": {"plasma_frequency_eV": 1.18, "rms_fermi_velocity_1e5_m_per_s": 1.78, "resistivity_times_mean_free_path_1e-16_ohm_m2": 66.6, "lowest_plasma_frequency_eV": 0.74, "highest_plasma_frequency_eV": 1.35, "resistivity_times_mean_free_path_along_best_axis_1e-16_ohm_m2": 51.6, "resistivity_times_mean_free_path_along_worst_axis_1e-16_ohm_m2": 159}, "structure": {"cell": {"a": 2.799, "c": 20.33}, "sites": [["Cr", "3a", 0, 0, 0], ["Cr", "3a", 0, 0, 0.216], ["Zn", "3a", 0, 0, 0.4405], ["N", "3a", 0, 0, 0.6081]], "relaxed_in": "r²SCAN", "starting_structure": "a calculated one from the Alexandria database"}, "ground_state": {"method": "r²SCAN", "program": "dft", "energy_above_hull_meV_per_atom": 126, "magnetic_order": "antiferromagnetic"}, "notes_on_the_results": {"notes": ["The plasma frequency is 1.35 eV in the ab plane and 0.74 along c, with a root mean square of 1.18. On their own k-mesh, these sums have 0.19 states per eV and atom at the Fermi level.", "The resistivity times λ is 51.6 × 10⁻¹⁶ Ω m² in the ab plane and 159 along c, with a harmonic mean of 66.6.", "In this method it has few carriers, whose number rests on a slight overlap of the bands, so these figures are only rough.", "The remaining notes are on the crystal's structure and ground state.", "In its magnetic order, a distortion strains the crystal by up to 0.9% and shifts atoms by up to 0.06 Å, which is averaged out in the structure that is given."]}, "run_times": {"this_property": ["r²SCAN single point with band energies, 11 runs (16 atoms, 490 k-points, spin-polarised): from 68 s (bands at 124 k-points) to 2.4 min (bands at 569 k-points) on 16 vCPUs, summing to 21 min.", "BoltzTraP2, band interpolation and Boltzmann transport, 4 runs (16 atoms, 12 bands): from 4 s (124 irreducible k-points) to 30 s (2,278 irreducible k-points) on 4 vCPUs (AMD EPYC), summing to 45 s.", "Together these used 5.6 vCPU-hours."]}}